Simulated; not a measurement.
{"formula": "Rb2TlYCl6", "space_group": "P2_1/c", "property": "band gap", "method": {"name": "HSE06, without phonons or spin–orbit coupling, but for the values that name the coupling", "program": "dft", "known_error": "In our tests on ten halides of Tl or Pb, HSE06 without spin–orbit coupling missed the measured gap by 0.3 eV on average, either way."}, "notes": ["The change that spin–orbit coupling makes to the gap is from HSE06 made self-consistent with it.", "In our tests on five halides of Tl or Pb, HSE06's gap with the coupling was 0.4 to 1.0 eV narrower than the measured one.", "Coordinates of k are in the reciprocal axes of the conventional cell."], "structure": {"cell": {"a": 7.378, "b": 8.145, "c": 12.744, "beta": 122.61}, "sites": [["Rb", "4e", 0.2119, 0.0838, 0.7483], ["Tl", "2a", 0, 0, 0], ["Y", "2d", 0.5, 0, 0.5], ["Cl", "4e", 0.1567, 0.1673, 0.4518], ["Cl", "4e", 0.2772, 0.723, 0.4354], ["Cl", "4e", 0.3914, 0.0458, 0.269]], "relaxed_in": "r²SCAN+rVV10", "starting_structure": "a calculated one from the Alexandria database"}, "values": {"band_gap_eV": 5.28, "gap_type": "indirect, but nearly direct", "valence_top_at": "zone-boundary point k = (0, 0.5, 0.5)", "conduction_bottom_at": "zone-boundary point k = (0.5, 0, 0)", "least_direct_gap_eV": 5.3, "least_direct_gap_at": "zone-boundary point k = (0.5, 0, 0)", "band_gap_with_spin_orbit_eV": 4.91, "least_direct_gap_with_spin_orbit_eV": 4.93}, "ground_state": {"method": "r²SCAN+rVV10", "program": "dft", "energy_above_hull_meV_per_atom": 23, "band_gap_eV": 4.62, "band_gap_with_spin_orbit_eV": 4.26, "magnetic_order": "none"}, "run_times": {"this_property": ["HSE06 single point with band energies, 2 runs (20 atoms): 13 s (8 k-points, bands at 2 k-points) and 29 s (12 k-points, bands at 8 k-points) on 16 vCPUs (AMD EPYC).", "HSE06+SOC single point with band energies (20 atoms, 8 k-points, bands at 2 k-points): 3.0 min on 32 vCPUs (Intel Xeon).", "Together these used 1.8 vCPU-hours."]}}